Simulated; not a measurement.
{"formula": "CsV2MoO8", "space_group": "P-1", "property": "magnetic ground state among collinear orders", "method": {"name": "r²SCAN+U (U = 1 eV on V and 2.7 eV on Mo)", "program": "dft", "known_error": "On oxides and halides with a U in our tests, it told rightly whether a magnet has a net moment or is an antiferromagnet in 158 of 184, missed measured ordered moments by 0.3 μB on average, and gave an order to 10 of 11 that really have none. Its competing phases and elements may have used any of our builds. Put on one zero, their energies agreed within 0.13 meV per atom in nine of ten, but about one magnetic run in fifty ended in another state."}, "notes": ["The moments are spins alone, and a site's is that within a sphere whose radius is about 0.4 of its atom's shortest bond. That holds only a third to three quarters of a 4d or 5d ion's spin.", "The gap in r²SCAN+U may be too narrow, but a U on Mo or W can also open a gap in a crystal that is really a metal.", "A U can give moments to a compound with one d electron that really has none, as it does the metal SrVO₃, and VO₂, whose ions really pair.", "With a U, an order of the d orbitals can distort a crystal far more than it really does."], "caution": "Some of these results are doubtful; see the notes after them.", "values": {"magnetic_order": "antiferromagnetic", "kind_of_order_is_decided_in_this_method": true, "net_moment_μB_per_formula_unit": 0.0, "site_moments_μB": {"Mo": [0.49, -0.49]}, "list_of_orders_from_another_structure_or_filling": [{"order": "the ground state's order (spins opposed in all of the Mo–Mo pairs at 5.43 Å, half at 5.50 Å and all at 8.46 Å)", "energy_meV_per_magnetic_atom": -9.6}, {"order": "spins opposed in all of the Mo–Mo pairs at 5.43 Å, half at 5.50 Å and none at 8.46 Å", "energy_meV_per_magnetic_atom": -9.6}, {"order": "spins opposed in none of the Mo–Mo pairs at 5.43 Å, none at 5.50 Å and all at 8.46 Å", "energy_meV_per_magnetic_atom": 0.0}, {"order": "parallel spins", "energy_meV_per_magnetic_atom": 0}]}, "structure": {"cell": {"a": 5.395, "b": 5.426, "c": 8.459, "alpha": 86.92, "beta": 87.64, "gamma": 62.38}, "sites": [["Cs", "1a", 0, 0, 0], ["V", "2i", 0.3588, 0.3632, 0.3074], ["Mo", "1b", 0, 0, 0.5], ["O", "2i", 0.2001, 0.2124, 0.4282], ["O", "2i", 0.2183, 0.715, 0.3436], ["O", "2i", 0.2725, 0.8064, 0.6553], ["O", "2i", 0.314, 0.3332, 0.123]], "relaxed_in": "r²SCAN+U (U = 1 eV on V and 2.7 eV on Mo)", "starting_structure": "a calculated one from the Alexandria database"}, "ground_state": {"method": "r²SCAN+U", "program": "dft", "energy_above_hull_meV_per_atom": 19}, "notes_on_the_results": {"notes": ["By their coarse meshes of k-points, the list's energies can be several meV off.", "The runs in the list of orders had another structure, spin state or filling of the orbitals than the ground state, so their energies don't measure the coupling of its spins.", "The crystal's relaxation began in space group P-3m1 with 12 atoms in the primitive cell, and didn't keep that symmetry.", "Spins are opposed in all of the Mo–Mo pairs at 5.39 Å and in all at 5.43 Å. The spins form alternating (111) layers, 4.2 Å apart.", "This is the lowest state found from 13 collinear starts. The list's distances and energies, per Mo, are from rougher runs with fewer k-points, on one structure from earlier in the search, far from the final one. With the two compared states relaxed and with the full k-points, this state lies 6.7 meV per Mo below parallel spins. The list leaves out further states, from +9.2 up.", "Parallel spins gain 38 meV per Mo by a distortion that changes the crystal's symmetry, to which an opposed order led, and the comparison allows for that.", "The electrons with a U may settle in several states, and this is the lowest that a search found in this cell. The orbitals with a U have less symmetry than the starting structure, and the atoms were free to follow. A run that starts from free atoms' orbitals, with high parallel spins, ends instead in a metal. That lies 3 meV per atom above the lowest state that a search of the orbitals finds, with both on a starting guess that a learned potential had relaxed and DFT hadn't."]}}